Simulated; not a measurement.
{"formula": "AgPt(SO4)2", "space_group": "C2/m", "property": "relaxed structure and formation energy", "method": {"name": "r²SCAN", "program": "dft", "known_error": "On oxides and halides in our tests, it missed measured formation enthalpies by 0.07 eV per atom and volumes by 1% on average. Its competing phases and elements may have used one too. Put on one zero, their energies agreed within 0.13 meV per atom in nine of ten, but about one magnetic run in fifty ended in another state."}, "notes": ["A learned potential took the relaxation's first steps, and DFT finished it. No distortion of lower symmetry was looked for, except any that an order of spins or orbitals brings, so the crystal may be unstable against one.", "The values with spin–orbit coupling rest on a further run, with no atom moved and the spins started along c. All the others leave it out.", "The hull is built from a list of measured and predicted phases of these elements, in the same method. Most of those were relaxed by a learned potential and then loosely by DFT, which in a few left the potential's cell as it was.", "In our tests the cohesive energies of 22 transition metals missed by 0.4 eV per atom on average, and a compound carries its elements' errors in proportion.", "A label such as O1 counts that element's sites, in the structure's order.", "Through its 6 O, Ag shares edges with 2 Pt, and corners with 6 S. Through its 6 O, Pt shares edges with 2 Ag, and corners with 6 S. Through its 4 O, S shares corners with 3 Ag and 3 Pt.", "The formation energy is relative to fcc Ag, fcc Pt, orthorhombic S₈ and O₂ molecules.", "Our list of phases has no other structure of this formula, so none was compared.", "Its gap is called direct or indirect in the zone of the magnetic cell, which is twice as large as the crystal's primitive cell and folds its bands.", "The magnetic orders were compared without spin–orbit coupling, which is strong on Pt, and can change which is lowest.", "r²SCAN can choose the wrong magnetic order, or give one to a crystal that really has none."], "caution": "Some of these results are doubtful; see the notes after them.", "structure": {"cell": {"a": 8.401, "b": 5.118, "c": 7.344, "beta": 92.7}, "sites": [["Ag", "2a", 0, 0, 0], ["Pt", "2c", 0, 0, 0.5], ["S", "4i", 0.3643, 0, 0.2839], ["O", "4i", 0.2816, 0, 0.1075], ["O", "4i", 0.2702, 0, 0.4447], ["O", "8j", 0.0253, 0.2611, 0.7091]], "relaxed_in": "r²SCAN", "before_relaxation": {"source": "a calculated one, made by putting other elements into a structure from the Materials Project or the Crystallography Open Database and relaxing it with the learned potential PET-OMat", "space_group": "C2/m", "cell": {"a": 8.717, "b": 5.207, "c": 7.437, "beta": 96.11}, "sites": [["Ag", "2a", 0, 0, 0], ["Pt", "2c", 0, 0, 0.5], ["S", "4i", 0.3498, 0, 0.2903], ["O", "4i", 0.2606, 0, 0.1137], ["O", "4i", 0.2649, 0, 0.4498], ["O", "8j", 0.0422, 0.2637, 0.7048]]}}, "values": {"formation_energy_eV_per_atom": -0.998, "energy_above_hull_meV_per_atom": 22, "cohesive_energy_eV_per_atom": 4.1, "band_gap_eV": 1.17, "gap_is_direct": false, "least_direct_gap_eV": 1.37, "density_g_per_cm3": 5.21, "volume_Å3_per_atom": 13.14, "magnetic_order": "antiferromagnetic", "kind_of_order_is_decided_in_this_method": true, "net_moment_μB_per_formula_unit": 0.0, "formation_energy_with_spin_orbit_eV_per_atom": -1.002, "band_gap_with_spin_orbit_eV": 1.14, "dimensions_of_bonding": 3, "is_polar": false, "nearest_neighbours_Å": {"S–O": 1.44, "Pt–O": 2.04, "Ag–O": 2.46}, "neighbours": {"Ag": "6 O (2 at 2.46 and 4 at 2.54 Å)", "Pt": "6 O (4 at 2.04 and 2 at 2.32 Å)", "S": "4 O (1 at 1.44, 1 at 1.45 and 2 at 1.53 Å)", "O1": "1 S at 1.44 Å and 1 Ag at 2.46 Å (S–O–Ag 135°)", "O2": "1 S at 1.45 Å and 1 Pt at 2.32 Å (S–O–Pt 136°)", "O3": "1 S at 1.53 Å, 1 Pt at 2.04 Å (S–O–Pt 126°) and 1 Ag at 2.54 Å"}, "shortest_distances_of_other_pairs_Å": {"Ag–Pt": 3.67}, "lowest_mixture_of_other_formulas": [{"formula": "Ag2S2O7", "space_group": "P-1", "share_of_atoms": 0.458, "formation_energy_eV_per_atom": -1.082, "structure_is_from": "the Materials Project"}, {"formula": "PtSO4", "space_group": "P4_2/m", "share_of_atoms": 0.25, "formation_energy_eV_per_atom": -0.985, "structure_is_from": "OQMD"}, {"formula": "Pt(SO4)2", "space_group": "C2/m", "share_of_atoms": 0.229, "formation_energy_eV_per_atom": -1.04, "structure_is_from": "OQMD"}, {"formula": "PtO2", "space_group": "Pnnm", "share_of_atoms": 0.062, "formation_energy_eV_per_atom": -0.625, "structure_is_from": "the Materials Project"}], "energy_above_that_mixture_meV_per_atom": 22}, "notes_on_the_results": {"notes": ["Without a U, the gap in r²SCAN of a compound with moments on an open d shell can be several times too narrow."]}, "run_times": {"relaxation_and_ground_state": ["The learned potential PET-MAD, first guess at the structure, which DFT may not use (12 atoms): 15 s on 4 vCPUs (AMD EPYC).", "r²SCAN single point, 4 runs (12 atoms): from 9 s (120 k-points, light settings) to 16 s (128 k-points, spin-polarised, light settings) on 4 vCPUs (AMD EPYC), summing to 51 s.", "r²SCAN single point, 9 runs (spin-polarised): from 9 s (24 atoms, 60 k-points, light settings) to 16 s (24 atoms, 144 k-points) on 16 vCPUs (AMD EPYC), summing to 1.8 min.", "r²SCAN relaxation (12 atoms, 120 k-points, spin-polarised, 8 steps): 12 s on 16 vCPUs (AMD EPYC).", "r²SCAN single point with band energies, 4 runs (24 atoms, spin-polarised): from 11 s (24 k-points, bands at 11 k-points) to 29 s (144 k-points, bands at 87 k-points) on 16 vCPUs (AMD EPYC), summing to 90 s.", "r²SCAN+SOC single point with band energies (24 atoms, 24 k-points, bands at 11 k-points): 79 s on 16 vCPUs (AMD EPYC).", "Together these used 81 vCPU-minutes."]}}